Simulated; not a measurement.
{"formula": "BaSnO3", "space_group": "Pnma", "property": "relaxed structure and formation energy", "method": {"name": "r²SCAN", "program": "dft", "known_error": "On oxides and halides in our tests, it missed measured formation enthalpies by 0.07 eV per atom and volumes by 1% on average. Its competing phases and elements may have used any of our builds. Put on one zero, their energies agreed within 0.13 meV per atom in nine of ten, but about one magnetic run in fifty ended in another state."}, "notes": ["A learned potential took the relaxation's first steps, and DFT finished it. No distortion of lower symmetry was looked for, except any that an order of spins or orbitals brings, so the crystal may be unstable against one.", "The values with spin–orbit coupling rest on a further run, with no atom moved. All the others leave it out.", "The hull is built from a list of measured and predicted phases of these elements, in the same method. Most of those were relaxed by a learned potential and then loosely by DFT, which in a few left the potential's cell as it was.", "A label such as O1 counts that element's sites, in the structure's order.", "The formation energy is relative to bcc Ba, grey Sn and O₂ molecules.", "The gap in r²SCAN is typically 20 to 30% too narrow, by our tests."], "structure": {"cell": {"a": 13.733, "b": 4.203, "c": 6.334}, "sites": [["Ba", "4c", 0.1388, 0.25, 0.0874], ["Sn", "4c", 0.4144, 0.25, 0.0698], ["O", "4c", 0.057, 0.25, 0.5278], ["O", "4c", 0.3081, 0.25, 0.869], ["O", "4c", 0.4193, 0.25, 0.3737]], "relaxed_in": "r²SCAN", "before_relaxation": {"source": "a calculated one from the Alexandria database", "space_group": "Pnma", "cell": {"a": 14.073, "b": 4.261, "c": 6.397}, "sites": [["Ba", "4c", 0.1415, 0.25, 0.088], ["Sn", "4c", 0.4152, 0.25, 0.0702], ["O", "4c", 0.0567, 0.25, 0.5222], ["O", "4c", 0.309, 0.25, 0.8716], ["O", "4c", 0.4158, 0.25, 0.3749]]}}, "values": {"formation_energy_eV_per_atom": -2.289, "energy_above_hull_meV_per_atom": 174, "cohesive_energy_eV_per_atom": 5.05, "band_gap_eV": 2.92, "gap_is_direct": false, "least_direct_gap_eV": 3.04, "density_g_per_cm3": 5.52, "volume_Å3_per_atom": 18.28, "magnetic_order": "none", "formation_energy_with_spin_orbit_eV_per_atom": -2.285, "band_gap_with_spin_orbit_eV": 2.91, "least_direct_gap_with_spin_orbit_eV": 3.04, "dimensions_of_bonding": 3, "is_polar": false, "nearest_neighbours_Å": {"Sn–O": 1.93, "Ba–O": 2.62}, "neighbours": {"Ba": "7 O at 2.62 to 3.02 Å", "Sn": "5 O at 1.93 to 2.15 Å [distorted SnO₅ trigonal bipyramid]", "O1": "3 Sn (1 at 2.05 and 2 at 2.15 Å) and 1 Ba at 3.01 Å", "O2": "1 Sn at 1.94 Å and 3 Ba (1 at 2.71 and 2 at 2.85 Å)", "O3": "1 Sn at 1.93 Å and 3 Ba (2 at 2.62 and 1 at 3.02 Å)"}, "shortest_distances_of_other_pairs_Å": {"Sn–Sn": 3.27, "Ba–Sn": 3.77}, "lowest_mixture_of_other_formulas": [{"formula": "Ba4Sn3O10", "space_group": "I4/mmm", "share_of_atoms": 0.85, "formation_energy_eV_per_atom": -2.526, "structure_is_by_analogy": true}, {"formula": "SnO2", "space_group": "P4_2/mnm", "share_of_atoms": 0.15, "formation_energy_eV_per_atom": -1.869, "structure_is_from": "the Materials Project"}], "energy_above_that_mixture_meV_per_atom": 138}, "measured": ["Measured on BaSnO3 (phase not stated): band gap 2.99 eV (single crystal, 297 K, indirect, undoped, extrapolated absorption edge, optical absorption).", "Measured on BaSnO3 (perovskite, Pm-3m): band gap 3.1 eV.", "Measured on BaSnO3 (cubic, Pm-3m): density 7.24 g/cm³ (298 K).", "Measured on BaSnO3 (Pm-3m): density 7.24 g/cm³.", "Measured on BaSnO3 (cubic perovskite, Pm-3m): smallest direct gap 3.57 eV (single crystal, 300 K, STEM-EELS).", "Measured on BaSnO3 (cubic perovskite, Pm-3m): smallest direct gap 3.1 eV (single crystal, optical transmission).", "Measured on BaSnO3 (Pm-3m): volume 13.87 Å³/atom (diffraction)."], "notes_on_the_results": {"notes": ["Through its 7 O, Ba shares edges with 4 Ba and 3 Sn, and corners with 4 Ba and 3 Sn. Through its 5 O, Sn shares edges with 3 Ba and 2 Sn, and corners with 3 Ba and 2 Sn (Sn–O–Sn 155°).", "The crystal lies 174 meV per atom above another structure of this formula, a measured one (COD 1538370) in space group Pm-3m. That structure has a formation energy of −2.463 eV per atom and 14.1 Å³ per atom, and is listed with 5 atoms in its primitive cell. On its own mesh of k-points, that structure's gap is 1.6 eV in r²SCAN.", "No moments survive from a start with parallel spins.", "The band gap is indirect, from a point near k = (0, 0.48, 0) to Γ. The least direct gap lies at Γ. Here k is in the reciprocal axes of the conventional cell."]}, "run_times": {"relaxation_and_ground_state": ["The learned potential PET-MAD, first guess at the structure, which DFT may not use (20 atoms): 15 s on 4 vCPUs (AMD EPYC).", "r²SCAN single point, 3 runs (20 atoms): from 11 s (24 k-points, spin-polarised) to 32 s (112 k-points) on 4 vCPUs, summing to 59 s.", "r²SCAN relaxation (20 atoms, 24 k-points, 5 steps): 23 s on 4 vCPUs (Intel Xeon).", "r²SCAN single point with band energies (20 atoms, 24 k-points, bands at 58 k-points): 26 s on 16 vCPUs (Intel Xeon).", "r²SCAN single point with band energies, 2 runs (20 atoms, 24 k-points): 12 s (bands at 7 k-points) and 14 s (bands at 15 k-points) on 4 vCPUs (Intel Xeon).", "r²SCAN+SOC single point with band energies, 2 runs (20 atoms, 24 k-points, bands at 13 k-points): 14 to 15 s each on 16 vCPUs (AMD EPYC).", "Together these used 23 vCPU-minutes."]}}